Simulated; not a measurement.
{"formula": "YFe2Al2B", "space_group": "P4/mmm", "property": "relaxed structure and formation energy", "method": {"name": "r²SCAN", "program": "dft", "known_error": "On magnetic metals in our tests, it missed measured formation enthalpies by 0.08 eV per atom and volumes by 2% on average. Its competing phases and elements may have used any of our builds. Put on one zero, their energies agreed within 0.13 meV per atom in nine of ten, but about one magnetic run in fifty ended in another state."}, "notes": ["A learned potential took the relaxation's first steps, and DFT finished it. No distortion of lower symmetry was looked for, except any that an order of spins or orbitals brings, so the crystal may be unstable against one.", "The hull is built from a list of measured and predicted phases of these elements, in the same method. Most of those were relaxed by a learned potential and then loosely by DFT, which in a few left the potential's cell as it was.", "In our tests the cohesive energies of 22 transition metals missed by 0.4 eV per atom on average, and a compound carries its elements' errors in proportion.", "The states at the Fermi level are averaged over about 0.1 eV.", "Our list of phases has no other structure of this formula, so none was compared.", "r²SCAN puts the magnetic metals Cr, Fe and Co too low in energy beside many of their compounds, so one that has been made can seem unstable, most of all where that element is among its competing phases. In our tests, the formation energies of CoSb, Co₂P, Zr₂Co, HfCo₂, FeGe, FeSi and Cr₃Si lay about 0.1 to 0.2 eV per atom above measured ones, but those of Pt's alloys with Cr or Fe (CrPt₃, FePt, FePt₃ and Fe₃Pt) lay about as far below.", "r²SCAN can give a metal moments that are too large, or that the real one lacks, and can choose the wrong order."], "caution": "Some of these results are doubtful; see the notes after them.", "values": {"formation_energy_eV_per_atom": -0.349, "energy_above_hull_meV_per_atom": 79, "cohesive_energy_eV_per_atom": 4.82, "band_gap_eV": 0.0, "states_at_fermi_level_per_eV_per_atom": 0.49, "unenhanced_sommerfeld_coefficient_mJ_per_K2_per_mol_of_atoms": 1.16, "density_g_per_cm3": 5.01, "volume_Å3_per_atom": 14.67, "magnetic_order": "antiferromagnetic", "kind_of_order_is_decided_in_this_method": true, "net_moment_μB_per_formula_unit": 0.0, "dimensions_of_bonding": 3, "is_polar": false, "nearest_neighbours_Å": {"Fe–B": 2.0, "Fe–Al": 2.46, "Y–B": 2.75}, "neighbours": {"Y": "2 B at 2.75 Å (180° apart) and 8 Al at 3.12 Å", "Fe": "2 B at 2.00 Å (180° apart), 4 Al at 2.46 Å and 4 Fe at 2.83 Å", "Al": "4 Fe at 2.46 Å, 2 Al at 2.64 and 2.86 Å and 4 Y at 3.12 Å", "B": "4 Fe at 2.00 Å and 2 Y at 2.75 Å [BFe₄Y₂ octahedron]"}, "shortest_distances_of_other_pairs_Å": {"Y–Fe": 3.4}, "lowest_mixture_of_other_formulas": [{"formula": "YAl2", "space_group": "Fd-3m", "share_of_atoms": 0.375, "formation_energy_eV_per_atom": -0.581, "structure_is_from": "the Materials Project"}, {"formula": "Fe3Al", "space_group": "R-3m", "share_of_atoms": 0.25, "formation_energy_eV_per_atom": -0.188, "structure_is_from": "our own calculations"}, {"formula": "YFeB4", "space_group": "Pbam", "share_of_atoms": 0.25, "formation_energy_eV_per_atom": -0.586, "structure_is_from": "the Materials Project"}, {"formula": "Fe5Al", "space_group": "C2/m", "share_of_atoms": 0.125, "formation_energy_eV_per_atom": -0.138, "structure_is_by_analogy": true}], "energy_above_that_mixture_meV_per_atom": 79}, "structure": {"cell": {"a": 4.001, "c": 5.499}, "sites": [["Y", "1a", 0, 0, 0], ["Fe", "2e", 0, 0.5, 0.5], ["Al", "2h", 0.5, 0.5, 0.2397], ["B", "1b", 0, 0, 0.5]], "relaxed_in": "r²SCAN", "before_relaxation": {"source": "a calculated one, made by putting other elements into a structure from the Materials Project or the Crystallography Open Database and relaxing it with the learned potential PET-OMat", "space_group": "P4/mmm", "cell": {"a": 3.963, "c": 5.46}, "sites": [["Y", "1a", 0, 0, 0], ["Fe", "2e", 0, 0.5, 0.5], ["Al", "2h", 0.5, 0.5, 0.2437], ["B", "1b", 0, 0, 0.5]]}}, "notes_on_the_results": {"notes": ["The formation energy is relative to hcp Y (ferromagnetic in r²SCAN, unlike the real metal; the moments lower that metal by about 40 meV per Y atom), ferromagnetic bcc Fe, fcc Al and α-rhombohedral B.", "In its magnetic order, a distortion strains the crystal by up to 1.0%, which is averaged out in the structure that is given."]}, "run_times": {"relaxation_and_ground_state": ["The learned potential PET-OMat, first guess at the structure, which DFT may not use (6 atoms): 6 s on 4 vCPUs (AMD EPYC).", "r²SCAN single point, 14 runs: from 5 s (6 atoms, 490 k-points, light settings) to 28 s (12 atoms, 256 k-points, spin-polarised, light settings) on 4 vCPUs, summing to 3.6 min.", "r²SCAN single point, 8 runs (spin-polarised): from 7 s (12 atoms, 245 k-points, light settings) to 21 s (12 atoms, 504 k-points) on 16 vCPUs (AMD EPYC), summing to 95 s.", "r²SCAN relaxation, 5 runs (spin-polarised): from 10 s (6 atoms, 972 k-points, 4 steps) to 27 s (24 atoms, 5×5×5 k-mesh, 6 steps) on 16 vCPUs (AMD EPYC), summing to 91 s.", "r²SCAN single point with band energies (12 atoms, 504 k-points, bands at 225 k-points, spin-polarised): 24 s on 16 vCPUs (AMD EPYC).", "Together these used 71 vCPU-minutes."]}}